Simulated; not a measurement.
{"formula": "BaSrTiSe4", "space_group": "P2_1/m", "property": "Seebeck coefficient against doping and temperature", "of": {"carriers": "holes"}, "method": {"name": "Boltzmann equation at a constant relaxation time, on HSE06's bands with spin–orbit coupling, as our own script fitted them to its levels and r²SCAN's", "program": "The DFT code and BoltzTraP2 26.3.1", "known_error": "In our only tests with gaps over 1 eV in r²SCAN, on three oxides and TiCoSb, whose gaps reach 2.2 eV, it fell short of all 14 measured coefficients, typically by a third. Our checks add no k-points between the lines that a note describes, so a value can occasionally be off by several times what they show, above all where many bands cross near an edge, as in a supercell."}, "notes": ["Each mass is that of one parabolic band with as many holes and the same conductivity or Seebeck coefficient.", "While one sign of carrier conducts, the coefficient depends on how the relaxation time changes with energy, and not on its length. The second set of values has scattering in proportion to the density of states, which in doped crystals missed measurements by more, nearly always falling short, and sometimes had the wrong sign.", "The highest power factor is sought among the dopings of 10¹⁷ to 10²¹ per cm³ that give the coefficient the carriers' own sign, and leave the Fermi level within 0.5 eV of the gap.", "Doping only moves the Fermi level in the static crystal's bands, which is crude at 10²¹ per cm³. Phonon drag and polarons are left out, and whether the crystal can be so doped or so heated isn't calculated.", "The remaining notes are on the crystal's structure and ground state.", "The gap in r²SCAN+rVV10 is typically 20 to 30% too narrow, by our tests."], "caution": "Some of these results are doubtful; see the notes after them.", "values": {"net_doping_per_cm3": [1e+18, 1e+19, 1e+20, 1e+21], "seebeck_coefficient_microvolt_per_K": {"300 K": [620, 422, 225, 58], "600 K": [684, 486, 288, 97], "900 K": [717, 519, 320, 124]}, "seebeck_coefficient_with_scattering_by_density_of_states_microvolt_per_K": {"300 K": [607, 409, 212, 46], "600 K": [666, 468, 270, 78], "900 K": [696, 498, 299, 99]}, "seebeck_coefficient_by_axis_microvolt_per_K": {"best conducting": {"300 K": [621, 423, 226, 60], "600 K": [687, 488, 290, 100], "900 K": [720, 521, 323, 126]}, "second": {"300 K": [598, 400, 202, 55], "600 K": [658, 460, 264, 87], "900 K": [704, 506, 309, 119]}, "third": {"300 K": [644, 446, 249, 24], "600 K": [686, 487, 284, 49], "900 K": [695, 497, 295, 85]}}, "conductivity_over_relaxation_time_1e18_per_ohm_m_s": {"300 K": [0.028, 0.28, 2.8, 25], "600 K": [0.026, 0.26, 2.6, 23], "900 K": [0.023, 0.23, 2.3, 20]}, "conductivity_over_relaxation_time_by_axis_1e18_per_ohm_m_s": {"best conducting": {"300 K": [0.072, 0.71, 7.1, 65], "600 K": [0.067, 0.67, 6.6, 61], "900 K": [0.06, 0.6, 6.0, 53]}, "second": {"300 K": [0.0088, 0.088, 0.84, 6.2], "600 K": [0.0066, 0.066, 0.64, 5.3], "900 K": [0.0054, 0.054, 0.53, 4.5]}, "third": {"300 K": [0.0036, 0.036, 0.37, 3.3], "600 K": [0.0038, 0.038, 0.38, 2.7], "900 K": [0.0033, 0.032, 0.32, 2.2]}}, "fermi_level_below_the_valence_band_top_eV": {"300 K": [-0.13, -0.07, 0.0, 0.13], "600 K": [-0.3, -0.18, -0.06, 0.12], "900 K": [-0.5, -0.32, -0.13, 0.09]}, "conductivity_mass_in_electron_masses": {"300 K": [1.0, 1.0, 1.0, 1.1], "600 K": [1.1, 1.1, 1.1, 1.2], "900 K": [1.2, 1.2, 1.2, 1.4]}, "seebeck_mass_in_electron_masses": {"300 K": [2.7, 2.7, 2.6, 2.0], "600 K": [2.2, 2.2, 2.1, 1.7], "900 K": [1.9, 1.9, 1.9, 1.6]}, "highest_power_factor_over_relaxation_time_1e10_W_per_m_K2_s": {"300 K": 15, "600 K": 29, "900 K": 36}, "doping_at_that_power_factor_per_cm3": {"300 K": 2e+20, "600 K": 4e+20, "900 K": 5e+20}, "seebeck_coefficient_at_that_power_factor_microvolt_per_K": {"300 K": 165, "600 K": 174, "900 K": 182}, "gap_of_these_bands_eV": 2.55}, "structure": {"cell": {"a": 7.053, "b": 6.983, "c": 8.948, "beta": 108.31}, "sites": [["Ba", "2e", 0.2284, 0.25, 0.4305], ["Sr", "2e", 0.277, 0.25, 0.9502], ["Ti", "2e", 0.7198, 0.25, 0.8067], ["Se", "2e", 0.903, 0.25, 0.0767], ["Se", "2e", 0.9172, 0.25, 0.6339], ["Se", "4f", 0.4911, 0.5086, 0.7485]], "relaxed_in": "r²SCAN+rVV10", "starting_structure": "a calculated one from the Alexandria database"}, "ground_state": {"method": "r²SCAN+rVV10", "program": "dft", "energy_above_hull_meV_per_atom": 19, "magnetic_order": "none"}, "notes_on_the_results": {"notes": ["The bands are r²SCAN's, corrected by a fit to HSE06's own levels at 48 k-points. Near the edges the fit misses a point that is left out of it by about 12 meV, on average.", "The bands have a gap of 2.55 eV, against a gap of 2.05 eV in r²SCAN with spin–orbit coupling.", "Within 0.3 eV of their top, the valence bands have maxima at Γ (one valley) and at the zone-boundary point k = (0.5, 0, 0) (one valley, 0.06 eV lower). Here k is in the reciprocal axes of the conventional cell. Valleys with a barrier of under 15 meV between them count as one. Where two bands cross, the interpolation can make the crossing look like a valley.", "The sums count the calculated bands' states within 1.2 eV of the band edges, with BoltzTraP2's limit on the Fermi function's argument (fd._FD_XMAX) set to 60. For the second set, our script finds the mean squared velocity at each energy in bins of 0.005 meV, on up to eight randomly shifted k-meshes.", "BoltzTraP2 interpolated the bands from 653 k-points that symmetry leaves distinct, and misses further points near the edges by about 1 meV. The crystal's lattice planes lie up to 8.5 Å apart, so each k-point near a band edge was put on a line of 12 across the zone, at right angles to those planes. As a check, the sums were repeated with lines of half as many, and with a Fourier series that is smoother from one line to the next, each time with other random shifts. That changes the given tables of Seebeck coefficients and conductivities by 1% or less, with a coefficient's size taken as at least 86 μV/K and at most 500.", "The values without an axis are for grains of all orientations side by side. In so low a symmetry the axes are the conductivity's principal ones, which are found anew at each doping and temperature. It can conduct under 5% as well along the third as it does at best, so the coefficient there is of little use."]}, "run_times": {"this_property": ["r²SCAN single point (14 atoms, 24 k-points): 15 s on 4 vCPUs (AMD EPYC).", "r²SCAN single point (14 atoms, 96 k-points): 12 s on 16 vCPUs (AMD EPYC).", "r²SCAN single point with band energies (14 atoms, 24 k-points, bands at 76 k-points): 18 s on 16 vCPUs (AMD EPYC).", "r²SCAN single point with band energies, 2 runs (14 atoms, 24 k-points): 15 s (bands at 13 k-points) and 20 s (bands at 22 k-points) on 4 vCPUs (AMD EPYC).", "r²SCAN+SOC single point with band energies, 10 runs (14 atoms, 24 k-points): from 17 s (bands at 9 k-points) to 1.8 min (bands at 64 k-points) on 16 vCPUs, summing to 11 min.", "Gaussian-process model of a hybrid's correction to the bands, 4 runs: 3 to 4 s each on 4 vCPUs (AMD EPYC), summing to 13 s.", "HSE06+SOC single point with band energies, 6 runs (14 atoms, 12 k-points, light settings): from 1.8 min (bands at 6 k-points) to 2.7 min (bands at 9 k-points) on 32 vCPUs (Intel Xeon), summing to 13 min.", "r²SCAN+SOC single point with band energies, 4 runs (14 atoms, 24 k-points): from 66 s (bands at 72 k-points) to 5.7 min (bands at 73 k-points) on 16 vCPUs (Intel Xeon), summing to 11 min.", "BoltzTraP2, band interpolation and Boltzmann transport, 3 runs (14 atoms, 17 bands): from 20 s (653 irreducible k-points) to 23 s (524 irreducible k-points) on 4 vCPUs (AMD EPYC), summing to 64 s.", "BoltzTraP2, band interpolation and search for valleys (14 atoms, 17 bands, 370 irreducible k-points): 3 s on 4 vCPUs (AMD EPYC).", "Together these used 13 vCPU-hours."]}}